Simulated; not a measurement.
{"material": "amorphous SiO₂/largely crystalline HfO₂ with an oxide layer of 50% Nd and 50% P", "family": "dipole layers between amorphous silica and largely crystalline hafnia", "design": {"dopant": "Nd", "codopant": "P", "share": 50}, "added_cations_1e14_per_cm2": {"Nd": 3.63, "P": 3.63}, "method": "Learned potentials made this structure. NEP89 quenched the two films, and PET-MAD relaxed them, and then, with every mass set to 25 u, melted the middle of the stack at 5000 K, held it at 3200 K for 4.5 ps, cooled it to 1400 K in 9 ps and then to 100 K, and relaxed it. r²SCAN in our DFT code at 500 eV (PAW, Γ point, dipole correction) then relaxed it for up to 12 steps, towards 0.12 eV/Å. Atoms tagged 0 stayed where the potentials put them, and those tagged 2 moved as one body. The undoped stacks' and crystalline oxides' values were calculated beforehand in our DFT code, with the same PAW files. A threshold shift is the vacuum step of a blank, which is the same stack with a layer of HfO₂, less this stack's. The learned potential is poor for open 4f shells, so it melted La in place of Nd, and only the DFT relaxation tells the two apart. There Nd is trivalent, with its 4f electrons held in the core, so their levels are left out of the gap. In trials with P alone, no chain of bonds joined the silica to the hafnia in 3 of 16 cells. The shift of such a cell is that of two separate faces with the oxide between them, and not of a bonded gate stack.", "check_against_measurements": "This method missed its check: for six elements, differences between mean shifts were 0.32 V off, where 0.25 was allowed and predicting no change gives 0.44. That supports a large change's direction, and not its size. The other quantities are unchecked. No measured shift was compared for Nd. No measured shift was compared for P.", "limits": "There is no silicon channel, gate metal or fixed charge, and the layer was put at the interface by hand. The potentials have no explicit long-range electrostatics. PET-MAD's energies favour large dipoles more than r²SCAN's do, so it probably exaggerates differences between layers. The slab's free faces can set its gap. The melt's height is fixed by an assumed volume for each oxide, which the added thickness mostly repeats.", "note": "This is one small glass. Its step scatters from glass to glass by 0.6 to 1.2 V, depending on the layer, so only the mean of many is a prediction. A state's shares are as our DFT code divides it among the atoms, and another division would give other shares.", "caution": "Some of these results are doubtful; see the notes after them.", "zero_of_the_shifts": "The blank only adds HfO₂ to HfO₂, which should shift nothing, yet its vacuum step lies 0.26 ± 0.05 V from that of the stack with no layer, for an unknown cause. So the zero of these shifts is unsure by about that much, and those from the blank were mostly more negative than the measured ones.", "threshold_shift_of_all_cells_V": {"mean": -0.519, "standard_error": 0.081, "cells": 128, "mean_from_the_stack_with_no_layer": -0.254}, "r2SCAN": {"vacuum_step_hafnia_less_silica_eV": -0.082, "slab_gap_eV": 4.087, "highest_filled_state_shares": {"O": 0.95, "Si": 0.0, "Hf": 0.05, "P": 0.0, "Nd": 0.0}, "lowest_empty_state_shares": {"O": 0.71, "Si": 0.25, "Hf": 0.02, "P": 0.0, "Nd": 0.03}, "threshold_shift_V": -0.973, "largest_force_left_eV_per_angstrom": 0.399, "dopants": {"Nd": {"effective_coordination_number": 5.68, "oxygen_bond_angstrom": 2.388, "share_of_its_oxygens_on_Si": 0.05, "share_of_its_oxygens_on_Hf": 0.65}, "P": {"effective_coordination_number": 3.95, "oxygen_bond_angstrom": 1.544, "share_of_its_oxygens_on_Si": 0.0, "share_of_its_oxygens_on_Hf": 0.62}}, "Si_O_Si_bridges": 48, "oxygens_on_one_Si": 0, "O_O_bonds": 0}, "structure_from_the_learned_potentials": {"cell_angstrom": [10.5, 10.5, 30.0], "elements": "O Si O O O Si Si Si Si O O Si O O Si O O Si O O O Si O O O O O Si Si Si O O O O O Si O Si O Si O O O Si Si O O O Si Si O O Si O Si O O O O O O Si O O Si O O O O O O Si Hf O O Hf O Hf O Hf O O Hf O Hf O O O O O Hf Hf Hf O O Hf O O O Hf O Hf O Hf O O O O Hf Hf Hf Hf O Hf O O O Hf O O O O O Hf O Hf O O O O Hf O O O O Hf O O O O O Hf O O P Nd Nd P O O O O O O O O P O O Nd Nd O O O O P O O", "tags": "000101101000011110101101111000110100010111000001100111101000011001010111222211211122221111112221221122221111221112222112212122111112211121222211111111111111111111111111", "positions_angstrom": [[9.705, 2.914, 5.302], [5.353, 4.503, 6.713], [2.316, 9.972, 5.827], [6.116, 3.714, 10.633], [0.91, 6.389, 7.643], [9.162, 6.24, 11.834], [5.217, 10.453, 11.733], [0.956, 6.766, 6.044], [1.562, 7.031, 11.683], [6.154, 0.969, 7.909], [7.594, 1.298, 5.74], [10.492, 2.656, 8.453], [0.578, 3.699, 7.357], [7.611, 8.626, 10.309], [4.908, 2.665, 10.915], [1.517, 7.229, 10.069], [2.165, 10.066, 10.224], [9.18, 1.547, 6.079], [5.277, 10.103, 10.139], [6.654, 5.392, 6.334], [1.04, 3.653, 11.702], [2.236, 9.897, 11.846], [1.204, 1.643, 8.831], [0.956, 0.218, 12.435], [8.042, 7.27, 12.513], [5.545, 1.55, 11.922], [9.051, 4.614, 12.029], [7.882, 5.614, 7.339], [3.874, 9.891, 6.364], [2.011, 6.292, 8.829], [0.111, 6.728, 12.326], [6.397, 6.276, 9.976], [5.508, 2.968, 6.196], [2.527, 5.771, 12.021], [10.183, 0.298, 5.729], [0.75, 9.684, 6.292], [4.953, 0.424, 5.661], [7.72, 7.182, 9.599], [9.308, 1.839, 7.677], [2.373, 4.393, 11.158], [10.119, 0.071, 10.175], [3.65, 3.479, 11.515], [0.666, 5.363, 5.22], [6.073, 1.426, 6.343], [3.725, 6.947, 6.526], [9.153, 5.271, 6.495], [5.13, 4.514, 8.334], [2.244, 4.832, 9.576], [9.966, 3.398, 11.391], [10.303, 4.247, 6.036], [4.221, 5.457, 6.069], [9.866, 3.34, 9.775], [0.971, 0.086, 9.251], [8.886, 9.852, 12.345], [6.312, 4.742, 9.42], [3.804, 10.355, 7.928], [9.511, 1.954, 11.997], [2.442, 7.147, 5.59], [4.506, 8.368, 6.289], [0.769, 9.697, 7.926], [0.193, 8.203, 5.827], [7.709, 8.804, 11.936], [6.301, 9.458, 12.44], [7.91, 7.113, 7.99], [4.909, 0.551, 8.878], [2.103, 8.371, 12.355], [7.689, 4.542, 8.56], [4.382, 1.93, 9.568], [3.37, 6.848, 8.122], [3.716, 10.314, 12.325], [9.041, 6.482, 10.237], [9.977, 0.408, 11.762], [0.892, 6.545, 24.341], [0.884, 2.543, 22.773], [0.892, 5.068, 22.957], [4.39, 1.291, 24.353], [7.804, 3.498, 18.944], [0.992, 7.678, 20.623], [2.642, 5.394, 24.773], [2.719, 10.029, 19.147], [6.094, 6.396, 20.683], [4.195, 5.974, 19.074], [6.139, 3.954, 23.247], [6.142, 0.142, 24.78], [0.888, 1.288, 24.353], [7.888, 10.321, 22.959], [4.32, 0.831, 19.395], [2.645, 8.99, 21.033], [1.116, 8.751, 18.92], [3.76, 0.812, 15.567], [4.164, 2.506, 16.955], [4.336, 7.404, 20.676], [7.89, 6.544, 24.344], [4.387, 7.792, 22.766], [0.89, 10.323, 22.952], [6.192, 4.941, 19.151], [2.639, 2.584, 24.727], [7.885, 2.544, 22.767], [1.647, 0.978, 20.093], [6.074, 10.296, 19.555], [6.142, 7.834, 24.721], [7.889, 1.292, 24.351], [4.391, 10.319, 22.964], [2.64, 3.952, 23.251], [9.609, 8.387, 20.998], [6.167, 1.166, 21.097], [2.593, 6.404, 20.913], [6.2, 8.94, 21.098], [6.14, 9.206, 23.249], [9.639, 9.208, 23.237], [2.46, 4.83, 19.459], [2.525, 5.034, 15.731], [2.476, 1.16, 17.543], [4.391, 6.539, 24.348], [2.634, 7.837, 24.718], [9.632, 2.588, 24.729], [7.886, 7.794, 22.758], [9.583, 4.648, 19.288], [10.344, 1.304, 18.276], [9.641, 5.399, 24.771], [4.389, 5.068, 22.958], [7.398, 8.644, 18.775], [9.64, 7.839, 24.708], [4.582, 2.438, 20.677], [4.387, 2.54, 22.768], [2.639, 9.205, 23.243], [6.16, 3.724, 21.052], [7.68, 0.922, 19.162], [9.234, 3.991, 21.106], [6.095, 5.444, 17.241], [7.772, 7.63, 20.594], [9.641, 0.144, 24.769], [6.14, 5.392, 24.772], [8.197, 6.091, 19.368], [2.99, 3.709, 20.996], [7.892, 2.311, 20.689], [2.635, 0.142, 24.772], [3.887, 3.54, 15.32], [7.89, 5.071, 22.956], [0.892, 7.793, 22.755], [6.137, 2.585, 24.722], [9.638, 3.956, 23.252], [1.282, 10.372, 15.599], [2.703, 4.103, 17.511], [9.758, 4.874, 15.92], [6.092, 4.609, 15.153], [4.516, 7.402, 16.984], [2.579, 0.202, 16.294], [9.795, 1.496, 20.687], [0.649, 5.958, 19.447], [6.808, 7.982, 16.358], [2.964, 9.371, 17.062], [9.843, 4.085, 17.272], [6.105, 2.628, 16.465], [0.592, 4.623, 15.144], [4.432, 8.747, 19.157], [7.339, 9.087, 17.222], [9.64, 6.373, 16.202], [8.546, 4.264, 15.203], [8.27, 1.807, 17.15], [0.436, 8.29, 16.73], [4.204, 6.075, 15.163], [0.769, 3.262, 19.516], [8.696, 9.644, 16.801], [2.118, 6.726, 16.703], [0.387, 1.731, 19.632], [4.81, 3.352, 18.857], [6.283, 10.226, 17.348]]}, "structure_after_r2SCAN": {"cell_angstrom": [10.5, 10.5, 30.0], "elements": "O Si O O O Si Si Si Si O O Si O O Si O O Si O O O Si O O O O O Si Si Si O O O O O Si O Si O Si O O O Si Si O O O Si Si O O Si O Si O O O O O O Si O O Si O O O O O O Si Hf O O Hf O Hf O Hf O O Hf O Hf O O O O O Hf Hf Hf O O Hf O O O Hf O Hf O Hf O O O O Hf Hf Hf Hf O Hf O O O Hf O O O O O Hf O Hf O O O O Hf O O O O Hf O O O O O Hf O O P Nd Nd P O O O O O O O O P O O Nd Nd O O O O P O O", "tags": "000101101000011110101101111000110100010111000001100111101000011001010111222211211122221111112221221122221111221112222112212122111112211121222211111111111111111111111111", "positions_angstrom": [[9.705, 2.914, 5.302], [5.353, 4.503, 6.713], [2.316, 9.972, 5.827], [6.123, 3.729, 10.627], [0.91, 6.389, 7.643], [9.213, 6.247, 11.886], [5.25, 10.462, 11.711], [0.956, 6.766, 6.044], [1.64, 7.065, 11.645], [6.154, 0.969, 7.909], [7.594, 1.298, 5.74], [10.492, 2.656, 8.453], [0.578, 3.699, 7.357], [7.637, 8.631, 10.306], [4.931, 2.663, 10.901], [1.569, 7.276, 10.037], [2.195, 10.096, 10.216], [9.18, 1.547, 6.079], [5.273, 10.081, 10.119], [6.654, 5.392, 6.334], [1.063, 3.689, 11.687], [2.292, 9.918, 11.834], [1.204, 1.643, 8.831], [0.963, 0.137, 12.447], [8.027, 7.274, 12.525], [5.625, 1.539, 11.837], [9.09, 4.613, 12.007], [7.882, 5.614, 7.339], [3.874, 9.891, 6.364], [2.011, 6.292, 8.829], [0.159, 6.845, 12.215], [6.397, 6.287, 9.968], [5.508, 2.968, 6.196], [2.617, 5.804, 11.945], [10.183, 0.298, 5.729], [0.75, 9.684, 6.292], [4.953, 0.424, 5.661], [7.736, 7.18, 9.608], [9.308, 1.839, 7.677], [2.403, 4.403, 11.14], [10.142, 0.068, 10.18], [3.652, 3.456, 11.466], [0.666, 5.363, 5.22], [6.073, 1.426, 6.343], [3.725, 6.947, 6.526], [9.153, 5.271, 6.495], [5.13, 4.514, 8.334], [2.224, 4.833, 9.558], [10.0, 3.401, 11.384], [10.303, 4.247, 6.036], [4.221, 5.457, 6.069], [9.873, 3.337, 9.77], [0.983, 0.087, 9.253], [8.898, 9.855, 12.337], [6.313, 4.754, 9.418], [3.804, 10.355, 7.928], [9.583, 1.954, 12.01], [2.442, 7.147, 5.59], [4.506, 8.368, 6.289], [0.769, 9.697, 7.926], [0.193, 8.203, 5.827], [7.718, 8.822, 11.932], [6.308, 9.457, 12.428], [7.91, 7.113, 7.99], [4.909, 0.551, 8.878], [2.252, 8.375, 12.331], [7.689, 4.542, 8.56], [4.393, 1.932, 9.552], [3.37, 6.848, 8.122], [3.75, 10.392, 12.32], [9.028, 6.47, 10.279], [10.001, 0.395, 11.768], [1.744, 7.882, 23.681], [1.736, 3.879, 22.112], [1.744, 6.405, 22.297], [5.242, 2.628, 23.693], [8.653, 4.789, 18.306], [1.83, 9.057, 19.948], [3.494, 6.731, 24.113], [3.595, 11.376, 18.445], [6.942, 7.754, 20.066], [5.068, 7.322, 18.446], [6.992, 5.291, 22.587], [6.994, 1.479, 24.119], [1.741, 2.624, 23.692], [8.74, 11.658, 22.298], [5.191, 2.196, 18.654], [3.499, 10.365, 20.345], [1.976, 10.121, 18.222], [4.718, 2.086, 14.858], [5.057, 3.817, 16.334], [5.188, 8.764, 20.024], [8.743, 7.88, 23.683], [5.239, 9.128, 22.105], [1.742, 11.66, 22.291], [7.062, 6.294, 18.559], [3.491, 3.921, 24.067], [8.738, 3.881, 22.107], [2.543, 2.382, 19.334], [6.933, 11.641, 18.896], [6.995, 9.171, 24.06], [8.742, 2.629, 23.691], [5.243, 11.656, 22.304], [3.492, 5.289, 22.591], [10.457, 9.754, 20.337], [6.995, 2.508, 20.419], [3.429, 7.782, 20.242], [7.054, 10.29, 20.436], [6.992, 10.542, 22.588], [10.491, 10.545, 22.577], [3.284, 6.211, 18.809], [3.416, 6.357, 15.118], [3.337, 2.435, 16.79], [5.243, 7.875, 23.688], [3.486, 9.174, 24.058], [10.485, 3.925, 24.069], [8.738, 9.13, 22.098], [10.413, 5.994, 18.616], [11.202, 2.731, 17.562], [10.493, 6.736, 24.111], [5.242, 6.404, 22.298], [8.21, 9.956, 18.091], [10.493, 9.176, 24.048], [5.427, 3.786, 20.002], [5.239, 3.877, 22.108], [3.491, 10.542, 22.583], [7.009, 5.062, 20.413], [8.621, 2.188, 18.611], [10.093, 5.352, 20.438], [6.994, 6.871, 16.674], [8.621, 8.981, 19.945], [10.494, 1.481, 24.109], [6.993, 6.729, 24.111], [9.037, 7.426, 18.75], [3.844, 5.074, 20.317], [8.766, 3.644, 20.056], [3.488, 1.479, 24.112], [4.762, 4.847, 14.691], [8.742, 6.408, 22.296], [1.745, 9.13, 22.094], [6.989, 3.922, 24.062], [10.49, 5.293, 22.592], [2.265, 11.577, 14.84], [3.626, 5.422, 16.889], [10.583, 6.353, 15.252], [6.935, 5.972, 14.65], [5.39, 8.668, 16.42], [3.536, 1.466, 15.568], [10.703, 2.896, 19.991], [1.455, 7.335, 18.804], [7.554, 9.427, 15.661], [3.919, 10.661, 16.376], [10.501, 5.477, 16.545], [6.997, 3.977, 15.854], [1.452, 6.034, 14.558], [5.314, 10.091, 18.481], [8.216, 10.436, 16.555], [10.538, 7.84, 15.588], [9.385, 5.917, 14.379], [9.054, 3.048, 16.614], [1.399, 9.639, 16.064], [5.085, 7.394, 14.554], [1.637, 4.665, 18.794], [9.62, 10.896, 16.165], [3.031, 8.015, 16.157], [1.265, 3.13, 18.914], [5.723, 4.694, 18.207], [7.291, 11.695, 16.689]]}, "notes_on_the_results": {"known_limit": "Where our DFT code holds a lanthanide's 4f shell in the core, it uses pslibrary's PAW files with an added f projector. That projector was set by agreement with VASP, so a repeat in VASP isn't wholly independent. "}, "run_times": ["melt and quench of 2 cells with the learned potential PET-MAD, 64 runs (168 atoms): 2,090 to 5,038 s each on 4 vCPUs (AMD EPYC, Intel Xeon).", "r²SCAN relaxation in our DFT code, 128 runs (168 atoms): 156 to 801 s each on 16 vCPUs (AMD EPYC, Intel Xeon).", "HSE06 single point in our DFT code, 4 runs (168 atoms): 459 to 855 s each on 16 vCPUs (AMD EPYC, Intel Xeon)."]}